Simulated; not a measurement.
{"formula": "Fr2NaCoH6", "space_group": "P-3m1", "property": "refractive index and optical absorption", "method": {"name": "r²SCAN by independent particles, moved to HSE06's gap, without excitons, local fields, phonons or spin–orbit coupling", "program": "dft"}, "notes": ["The onsets share the error of HSE06's gap. In our tests on eight compounds of Cr, Fe, Co or Ni without moments, HSE06's gap was always wider than the measured one, by 0.5 to 2.3 eV, about as much as it lay above plain r²SCAN's.", "The remaining notes are on the crystal's structure and ground state.", "Nearly all the compounds of Fr from which the hull is built are copies of like elements' compounds, so a missing competing phase is likelier than usual.", "The gap in r²SCAN is typically 20 to 30% too narrow, by our tests."], "caution": "Some of these results are doubtful; see the notes after them.", "values": {"refractive_index_at_long_wavelengths": 1.73, "electronic_permittivity": 3.0, "refractive_index_at_589_nm": 1.77, "refractive_index_at_589_nm_by_polarisation": {"across c": 1.78, "along c": 1.75}, "birefringence_at_long_wavelengths": 0.028, "birefringence_at_589_nm": 0.032, "abbe_number": 29, "onset_of_direct_absorption_at_1_per_μm_eV": 4.2, "onset_above_band_gap_eV": 0.3, "onset_of_direct_absorption_at_10_per_μm_eV": 5.81, "direct_absorption_at_589_nm_per_μm": 0, "efficiency_of_an_ideal_solar_cell_0.5_μm_thick_by_direct_absorption_percent": 0.0}, "structure": {"cell": {"a": 6.308, "c": 5.397}, "sites": [["Fr", "2d", "1/3", "2/3", 0.2793], ["Na", "1a", 0, 0, 0], ["Co", "1b", 0, 0, 0.5], ["H", "6i", 0.1189, 0.8811, 0.6624]], "relaxed_in": "r²SCAN", "starting_structure": "a guess, made by putting other elements into another crystal's structure, with its cell estimated from like compounds, by learned potentials and a fit to DFT's volumes"}, "ground_state": {"method": "r²SCAN", "program": "dft", "energy_above_hull_meV_per_atom": 0, "magnetic_order": "none"}, "notes_on_the_results": {"notes": ["The shift to HSE06's gap, of 1.65 eV, is probably set by d or f levels. It would then be false for the other transitions, and this spectrum far from the real one.", "Every transition is moved up by 1.65 eV, which makes the least direct gap 3.90 eV, as in HSE06. That is also its band gap.", "The transition across r²SCAN's least direct gap, at Γ, is forbidden or nearly so: its Kane energy 2|p|²/m is under 0.01 eV. The first transition at that point whose mean Kane energy is 1 eV or more lies 2.04 eV higher.", "Direct absorption that is under 1 per μm, but can still matter in a thick piece, begins at the least direct gap of 3.90 eV.", "The polarisations' onsets lie close together: their spread, from where one reaches 1 per μm to where all do, is 0.07 eV.", "Up to 11 eV, the mean ε₂, smoothed by 0.1 eV, has peaks of 0.25 at 4.5 eV, 6.9 at 6.5 eV and 2.2 at 9.5 eV.", "Spin–orbit coupling, which is left out, narrows the band gap by 0.06 eV, but hardly changes the least direct one.", "If this gap lies between the filled and the empty d levels of Co, HSE06 may overstate it, since in pyrite it sets such levels over 1 eV farther apart than GW does (Zhang and Jiang, 2021, Front. Chem. 9, 747972). The onsets would then be too high, and the index too low."], "on_the_method": {"known_error": "In our test on pyrite, in which so large a shift was set by d levels, this method put the edge of absorption over 1 eV too high."}}, "run_times": {"this_property": ["HSE06 single point with band energies (10 atoms, 80 k-points, bands at 4 k-points): 20 s on 16 vCPUs (Intel Xeon).", "r²SCAN single point with independent-particle optics, 2 runs (10 atoms, 150 k-points): 10 s (1 k-point for the optics, 22 empty bands) and 3.5 min (42 empty bands, k·p interpolation between the k-points) on 4 vCPUs (AMD EPYC).", "Together these used 20 vCPU-minutes."]}}